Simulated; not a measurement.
{"formula": "K2BaCdBiSb", "space_group": "Pmc2_1", "property": "effective masses", "method": {"name": "r²SCAN+rVV10 without spin–orbit coupling or phonons, as the bare bands' conductivity masses, averaged over each edge's carriers at 300 K", "program": "The DFT code and BoltzTraP2 26.3.1", "known_error": "In our tests on two lead chalcogenides, of whose gaps spin–orbit coupling takes much, masses without it were about four times the measured ones or more."}, "notes": ["A carrier's mass is the harmonic mean over directions.", "The distance to the next band is the least at one k-point, among the states within 0.1 eV of the edge.", "Coordinates of k are in the reciprocal axes of the conventional cell.", "The remaining notes are on the crystal's structure and ground state.", "Without spin–orbit coupling, the gap in r²SCAN+rVV10 of a compound of Pb, Bi or Po can be far wider than the real one, as it is in PbTe and Bi₂Te₃.", "With spin–orbit coupling a gap in r²SCAN+rVV10 is usually too narrow, so it needn't be nearer the real one than the gap without."], "caution": "Some of these results are doubtful; see the notes after them.", "structure": {"cell": {"a": 5.097, "b": 9.946, "c": 8.521}, "sites": [["K", "2a", 0, 0.1651, 0], ["K", "2b", 0.5, 0.0762, 0.3187], ["Ba", "2a", 0, 0.4508, 0.3429], ["Cd", "2b", 0.5, 0.3259, 0.691], ["Bi", "2a", 0, 0.1767, 0.6014], ["Sb", "2b", 0.5, 0.3884, 0.0544]], "relaxed_in": "r²SCAN+rVV10", "starting_structure": "a calculated one from the Open Quantum Materials Database"}, "values": {"electron_mass_mₑ": 0.092, "electron_masses_by_direction_mₑ": {"along a": 0.067, "along c": 0.097, "along b": 0.13}, "electron_density_of_states_mass_mₑ": 0.083, "effective_density_of_conduction_states_at_300_K_per_cm3": 6e+17, "conduction_bottom_at": "Γ", "distance_to_the_next_conduction_band_eV": 0.92, "hole_mass_mₑ": 0.68, "hole_masses_by_direction_mₑ": {"along a": 0.37, "along c": 0.63, "along b": 5.7}, "hole_density_of_states_mass_mₑ": 1.7, "effective_density_of_valence_states_at_300_K_per_cm3": 5.3e+19, "valence_top_at": "zone-boundary point k = (0, 0.5, 0)", "distance_to_the_next_valence_band_eV": 0.0}, "ground_state": {"method": "r²SCAN+rVV10", "program": "dft", "energy_above_hull_meV_per_atom": 0, "magnetic_order": "none"}, "notes_on_the_results": {"notes": ["Spin–orbit coupling, which is left out, takes much of HSE06's gap, so the real masses may be far from these, and even several times lighter.", "The valence band comes within 0.02 eV of its top at Γ too.", "Spin–orbit coupling may invert these bands, which would make these masses false."]}, "run_times": {"this_property": ["r²SCAN+rVV10 single point with band energies, 6 runs (12 atoms, 48 k-points): from 14 s (bands at 36 k-points) to 46 s (bands at 320 k-points) on 16 vCPUs, summing to 2.8 min.", "BoltzTraP2, band interpolation and Boltzmann transport (12 atoms, 5 bands, 607 irreducible k-points): 11 s on 4 vCPUs (Intel Xeon).", "Together these used 45 vCPU-minutes."]}}